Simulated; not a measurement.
{"material": "amorphous SiO₂/largely crystalline HfO₂ with an oxide layer of 50% B and 50% In", "family": "dipole layers between amorphous silica and largely crystalline hafnia", "design": {"dopant": "B", "codopant": "In", "share": 50}, "added_cations_1e14_per_cm2": {"B": 3.63, "In": 3.63}, "method": "Learned potentials made this structure. NEP89 quenched the two films, and PET-MAD relaxed them, and then, with every mass set to 25 u, melted the middle of the stack at 5000 K, held it at 3200 K for 4.5 ps, cooled it to 1400 K in 9 ps and then to 100 K, and relaxed it. r²SCAN at 500 eV (PAW, Γ point, dipole correction) then relaxed it for up to 12 steps, towards 0.12 eV/Å. Atoms tagged 0 stayed where the potentials put them, and those tagged 2 moved as one body. The undoped stacks' and crystalline oxides' values were calculated beforehand in the DFT code, with the same PAW files. A threshold shift is the vacuum step of a blank, which is the same stack with a layer of HfO₂, less this stack's.", "check_against_measurements": "This method missed its check: for six elements, differences between mean shifts were 0.32 V off, where 0.25 was allowed and predicting no change gives 0.44. That supports a large change's direction, and not its size. The other quantities are unchecked. No measured shift was compared for B. No measured shift was compared for In.", "limits": "There is no silicon channel, gate metal or fixed charge, and the layer was put at the interface by hand. The potentials have no explicit long-range electrostatics. PET-MAD's energies favour large dipoles more than r²SCAN's do, so it probably exaggerates differences between layers. The slab's free faces can set its gap. The melt's height is fixed by an assumed volume for each oxide, which the added thickness mostly repeats.", "note": "This is one small glass. Its step scatters from glass to glass by 0.6 to 1.2 V, depending on the layer, so only the mean of many is a prediction. A state's shares are as the DFT code divides it among the atoms, and another division would give other shares.", "zero_of_the_shifts": "The blank only adds HfO₂ to HfO₂, which should shift nothing, yet its vacuum step lies 0.26 ± 0.05 V from that of the stack with no layer, for an unknown cause. So the zero of these shifts is unsure by about that much, and those from the blank were mostly more negative than the measured ones. This layer's mean shift is negative from the blank and positive from the stack with no layer, so the calculation doesn't show which way it moves a threshold.", "threshold_shift_of_all_cells_V": {"mean": -0.071, "standard_error": 0.074, "cells": 126, "mean_from_the_stack_with_no_layer": 0.189}, "r2SCAN": {"vacuum_step_hafnia_less_silica_eV": -1.347, "slab_gap_eV": 3.458, "highest_filled_state_shares": {"Si": 0.01, "O": 0.96, "Hf": 0.01, "B": 0.0, "In": 0.01}, "lowest_empty_state_shares": {"Si": 0.02, "O": 0.55, "Hf": 0.07, "B": 0.02, "In": 0.35}, "threshold_shift_V": -0.565, "largest_force_left_eV_per_angstrom": 0.117, "dopants": {"B": {"effective_coordination_number": 2.95, "oxygen_bond_angstrom": 1.365, "share_of_its_oxygens_on_Si": 0.33, "share_of_its_oxygens_on_Hf": 0.58}, "In": {"effective_coordination_number": 4.91, "oxygen_bond_angstrom": 2.137, "share_of_its_oxygens_on_Si": 0.19, "share_of_its_oxygens_on_Hf": 0.69}}, "Si_O_Si_bridges": 44, "oxygens_on_one_Si": 8, "O_O_bonds": 0}, "structure_from_the_learned_potentials": {"cell_angstrom": [10.5, 10.5, 29.0], "elements": "Si Si O O O O Si Si O Si Si Si O O Si O O O O O Si Si Si O Si Si O O Si Si O Si O O O O O Si Si O O O O O O O O O O O Si O Si O O O Si O O O Si O O O O O O O O Si Si O O O O O O O O Hf Hf O Hf Hf O O Hf O O Hf Hf O O O Hf O O O O O O O Hf O O Hf Hf Hf Hf O O Hf Hf O O O Hf Hf O O O O O O Hf O O Hf Hf O O O O Hf O O Hf O O O Hf O Hf O B O In B O In In In O B O O O O B O O O O O", "tags": "01010001011101111101010101100000111011110001101110110101101000011001101012222211222222211221121212121111111222211221222111212212121221111122111111111111111111111111", "positions_angstrom": [[0.085, 1.847, 6.406], [1.048, 8.125, 9.41], [5.733, 1.923, 9.068], [0.534, 1.761, 12.079], [9.48, 2.924, 5.775], [9.494, 8.159, 6.346], [8.336, 3.964, 6.401], [1.253, 8.958, 12.356], [6.788, 7.422, 6.116], [1.305, 1.16, 13.379], [6.831, 2.067, 10.243], [3.993, 2.749, 13.846], [6.843, 3.628, 5.827], [3.496, 5.691, 10.836], [4.578, 6.855, 11.1], [4.127, 3.678, 12.507], [6.016, 6.195, 11.151], [1.988, 10.261, 12.941], [8.656, 5.58, 6.297], [5.558, 9.728, 12.892], [0.212, 9.227, 6.697], [0.269, 3.281, 11.572], [4.4, 2.756, 8.673], [9.806, 3.928, 12.677], [8.275, 7.118, 6.778], [8.778, 7.035, 9.858], [1.454, 8.905, 10.757], [4.267, 8.167, 5.334], [3.259, 9.254, 6.085], [3.869, 7.798, 8.453], [1.657, 8.867, 5.973], [5.261, 3.991, 6.088], [0.714, 6.387, 18.986], [8.353, 5.554, 10.34], [10.182, 9.083, 12.703], [4.216, 2.88, 5.463], [4.167, 7.425, 12.594], [6.226, 0.666, 13.027], [7.117, 5.043, 11.248], [3.585, 3.24, 9.958], [1.594, 2.156, 5.857], [10.28, 0.24, 6.21], [2.362, 7.375, 8.881], [4.622, 7.925, 9.888], [1.833, 7.624, 13.067], [8.092, 7.309, 8.398], [8.283, 1.707, 9.61], [2.491, 2.14, 13.844], [6.684, 3.621, 10.691], [3.715, 9.208, 7.655], [9.0, 5.151, 13.306], [8.373, 8.07, 11.062], [5.203, 6.975, 6.014], [7.9, 8.302, 13.799], [8.313, 3.641, 7.982], [6.376, 6.702, 15.274], [8.947, 8.041, 12.613], [0.012, 2.103, 8.007], [10.388, 7.034, 9.673], [4.516, 6.73, 7.453], [3.172, 1.799, 6.134], [5.078, 5.465, 5.388], [3.427, 1.845, 7.745], [1.671, 4.067, 11.575], [10.122, 3.421, 10.104], [3.462, 0.288, 5.577], [4.916, 3.97, 7.7], [4.035, 3.553, 15.272], [6.541, 1.164, 11.519], [9.313, 2.744, 8.876], [3.23, 4.15, 11.242], [0.502, 9.185, 8.315], [0.048, 1.192, 18.613], [4.346, 4.34, 21.853], [1.87, 2.585, 23.61], [4.679, 6.09, 23.664], [9.928, 2.582, 23.665], [1.87, 6.087, 23.611], [0.727, 4.349, 15.015], [9.313, 6.091, 18.32], [3.236, 9.586, 22.138], [7.119, 9.588, 23.609], [5.824, 7.836, 23.239], [0.572, 4.332, 23.24], [4.346, 0.838, 21.854], [1.818, 7.837, 21.652], [0.571, 7.833, 23.239], [2.989, 6.049, 20.049], [10.417, 3.873, 19.35], [0.574, 0.833, 23.24], [8.487, 9.586, 22.137], [9.354, 2.046, 16.13], [3.86, 8.478, 15.687], [9.598, 0.834, 21.852], [4.087, 2.603, 17.977], [7.069, 7.833, 21.652], [5.72, 6.05, 19.929], [1.87, 9.585, 23.61], [0.747, 9.325, 19.106], [7.12, 6.088, 23.612], [9.61, 6.557, 12.819], [8.302, 9.604, 19.884], [6.424, 4.2, 19.612], [6.965, 3.187, 15.811], [5.405, 1.325, 17.043], [2.116, 7.818, 19.51], [1.757, 4.505, 19.44], [3.235, 6.089, 22.138], [5.821, 0.836, 23.24], [4.678, 9.586, 23.664], [7.116, 2.585, 23.609], [2.508, 4.833, 15.646], [9.539, 9.876, 18.233], [9.929, 6.084, 23.662], [1.819, 4.336, 21.654], [7.962, 0.936, 17.964], [8.485, 2.583, 22.138], [8.486, 6.084, 22.137], [4.676, 2.589, 23.666], [5.82, 9.499, 19.077], [5.436, 2.338, 19.585], [7.296, 6.917, 17.75], [9.596, 4.332, 21.854], [8.065, 2.527, 19.972], [3.236, 2.588, 22.137], [7.068, 0.835, 21.653], [2.767, 2.611, 19.839], [5.821, 4.337, 23.241], [9.248, 2.796, 18.174], [7.066, 4.337, 21.654], [8.412, 6.365, 20.054], [1.819, 0.838, 21.653], [9.597, 7.835, 21.85], [6.731, 7.632, 19.558], [2.477, 3.929, 17.591], [5.208, 4.292, 17.914], [6.773, 0.763, 19.572], [9.975, 4.602, 16.994], [4.347, 7.838, 21.851], [9.928, 9.583, 23.664], [1.856, 0.648, 19.471], [7.858, 4.418, 18.224], [7.201, 1.307, 15.915], [3.036, 9.603, 20.11], [3.24, 7.71, 16.644], [9.453, 10.207, 16.158], [6.51, 5.038, 16.408], [9.919, 0.893, 15.618], [6.447, 9.587, 16.003], [4.674, 9.849, 17.248], [5.528, 8.294, 14.26], [7.946, 8.1, 15.921], [7.471, 4.978, 12.823], [10.069, 4.633, 15.636], [3.378, 8.22, 17.931], [8.98, 5.128, 14.946], [5.13, 1.636, 13.802], [2.525, 6.583, 16.525], [2.978, 6.93, 13.25], [3.091, 5.855, 14.009], [0.338, 0.917, 14.634], [7.501, 0.823, 14.006], [9.494, 7.948, 17.4], [3.04, 0.766, 17.892]]}, "structure_after_r2SCAN": {"cell_angstrom": [10.5, 10.5, 29.0], "elements": "Si Si O O O O Si Si O Si Si Si O O Si O O O O O Si Si Si O Si Si O O Si Si O Si O O O O O Si Si O O O O O O O O O O O Si O Si O O O Si O O O Si O O O O O O O O Si Si O O O O O O O O Hf Hf O Hf Hf O O Hf O O Hf Hf O O O Hf O O O O O O O Hf O O Hf Hf Hf Hf O O Hf Hf O O O Hf Hf O O O O O O Hf O O Hf Hf O O O O Hf O O Hf O O O Hf O Hf O B O In B O In In In O B O O O O B O O O O O", "tags": "01010001011101111101010101100000111011110001101110110101101000011001101012222211222222211221121212121111111222211221222111212212121221111122111111111111111111111111", "positions_angstrom": [[0.085, 1.847, 6.406], [1.058, 8.137, 9.409], [5.733, 1.923, 9.068], [0.641, 1.824, 11.994], [9.48, 2.924, 5.775], [9.494, 8.159, 6.346], [8.336, 3.964, 6.401], [1.278, 8.993, 12.342], [6.788, 7.422, 6.116], [1.386, 1.228, 13.307], [6.814, 2.178, 10.229], [4.056, 2.815, 13.847], [6.843, 3.628, 5.827], [3.625, 5.716, 10.826], [4.643, 6.93, 11.092], [4.205, 3.709, 12.489], [6.1, 6.335, 11.278], [2.019, 10.295, 12.919], [8.656, 5.58, 6.297], [5.626, 9.848, 12.812], [0.212, 9.227, 6.697], [0.342, 3.346, 11.515], [4.4, 2.756, 8.673], [9.883, 3.974, 12.638], [8.275, 7.118, 6.778], [8.799, 7.066, 9.846], [1.477, 8.924, 10.747], [4.267, 8.167, 5.334], [3.259, 9.254, 6.085], [3.869, 7.798, 8.453], [1.657, 8.867, 5.973], [5.261, 3.991, 6.088], [0.752, 6.666, 18.931], [8.38, 5.599, 10.368], [10.212, 9.118, 12.687], [4.216, 2.88, 5.463], [4.159, 7.603, 12.512], [6.277, 0.783, 13.027], [7.123, 5.104, 11.246], [3.596, 3.25, 9.959], [1.594, 2.156, 5.857], [10.28, 0.24, 6.21], [2.362, 7.375, 8.881], [4.677, 7.95, 9.846], [1.842, 7.655, 13.067], [8.092, 7.309, 8.398], [8.279, 1.762, 9.661], [2.576, 2.18, 13.789], [6.614, 3.76, 10.57], [3.715, 9.208, 7.655], [9.034, 5.164, 13.262], [8.406, 8.143, 11.013], [5.203, 6.975, 6.014], [7.904, 8.437, 13.727], [8.313, 3.641, 7.982], [6.423, 6.934, 15.29], [8.956, 8.112, 12.566], [0.012, 2.103, 8.007], [10.407, 7.039, 9.674], [4.516, 6.73, 7.453], [3.172, 1.799, 6.134], [5.078, 5.465, 5.388], [3.427, 1.845, 7.745], [1.729, 4.163, 11.543], [10.155, 3.466, 10.067], [3.462, 0.288, 5.577], [4.916, 3.97, 7.7], [4.063, 3.666, 15.243], [6.507, 1.382, 11.556], [9.313, 2.744, 8.876], [3.297, 4.189, 11.232], [0.502, 9.185, 8.315], [0.194, 1.448, 18.36], [4.438, 4.658, 21.695], [1.962, 2.903, 23.452], [4.771, 6.408, 23.506], [10.021, 2.9, 23.507], [1.962, 6.405, 23.453], [0.843, 4.55, 14.875], [9.39, 6.441, 18.135], [3.328, 9.904, 21.98], [7.211, 9.906, 23.451], [5.916, 8.154, 23.081], [0.664, 4.65, 23.082], [4.438, 1.156, 21.696], [1.91, 8.155, 21.494], [0.663, 8.151, 23.081], [3.072, 6.379, 19.897], [10.556, 4.048, 19.271], [0.667, 1.151, 23.082], [8.579, 9.904, 21.979], [9.436, 2.351, 15.967], [3.891, 8.736, 15.538], [9.691, 1.152, 21.694], [4.236, 2.932, 17.993], [7.161, 8.151, 21.494], [5.78, 6.419, 19.723], [1.962, 9.903, 23.452], [0.794, 9.64, 19.065], [7.212, 6.406, 23.454], [9.563, 6.608, 12.795], [8.383, 9.857, 19.724], [6.621, 4.653, 19.419], [6.888, 3.234, 15.58], [5.686, 1.526, 17.386], [2.155, 8.12, 19.382], [1.833, 4.826, 19.334], [3.327, 6.407, 21.98], [5.913, 1.154, 23.082], [4.77, 9.904, 23.506], [7.208, 2.903, 23.451], [2.588, 5.036, 15.597], [9.621, 10.146, 18.12], [10.021, 6.402, 23.504], [1.911, 4.654, 21.496], [8.144, 1.231, 17.881], [8.578, 2.901, 21.98], [8.578, 6.402, 21.979], [4.768, 2.907, 23.508], [5.854, 9.82, 19.033], [5.553, 2.83, 19.608], [7.502, 7.437, 17.686], [9.688, 4.65, 21.696], [8.165, 2.889, 19.777], [3.328, 2.906, 21.979], [7.16, 1.153, 21.495], [2.882, 2.898, 19.724], [5.913, 4.655, 23.083], [9.393, 3.077, 18.054], [7.158, 4.655, 21.496], [8.447, 6.522, 19.89], [1.911, 1.156, 21.495], [9.689, 8.153, 21.692], [6.804, 8.027, 19.444], [2.631, 4.248, 17.543], [5.366, 4.582, 17.732], [6.785, 1.17, 19.353], [10.247, 4.932, 16.915], [4.439, 8.156, 21.693], [10.021, 9.901, 23.506], [1.948, 0.956, 19.318], [7.99, 4.752, 17.887], [7.316, 1.413, 15.854], [3.121, 9.909, 19.941], [3.25, 7.975, 16.478], [9.303, 10.52, 15.993], [6.608, 5.109, 16.084], [9.933, 1.162, 15.476], [6.43, 9.867, 15.942], [4.695, 10.114, 17.202], [5.532, 8.425, 14.181], [8.018, 8.437, 15.826], [7.506, 4.907, 12.809], [10.212, 4.822, 15.557], [3.371, 8.508, 17.764], [9.032, 5.158, 14.908], [5.177, 1.676, 13.894], [2.531, 6.85, 16.354], [3.034, 7.036, 13.203], [3.268, 5.966, 13.943], [0.407, 1.058, 14.562], [7.598, 0.924, 13.936], [9.73, 8.266, 17.185], [3.158, 1.103, 17.74]]}, "run_times": ["melt and quench of 2 cells with the learned potential PET-MAD, 64 runs (164 atoms): 2,041 to 6,182 s each on 4 vCPUs (AMD EPYC, Intel Xeon).", "r²SCAN relaxation, 128 runs (164 atoms): 115 to 1,090 s each on 16 vCPUs (AMD EPYC, Intel Xeon).", "HSE06 single point, 4 runs (164 atoms): 442 to 849 s each on 16 vCPUs (AMD EPYC, Intel Xeon)."]}